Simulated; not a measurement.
{"formula": "ScMg3Au12", "space_group": "P4/mmm", "property": "Bader charges", "method": {"name": "r²SCAN, with Bader's analysis of the density", "program": "our DFT code", "known_error": "In our tests on over 100 crystals, our DFT code's and VASP's mean charges of an element differed by 0.01 e in the median, and by about 0.3 e at most, in perchlorates, where our DFT code's match a calculation with all the electrons."}, "notes": ["A Bader charge is not an oxidation state: in a salt it's usually smaller, and in an alloy it also counts how the atoms share the space.", "Our own script averages the atoms' charges, and gives any maximum of the density on a bond between two like atoms of a non-metal or metalloid to those atoms.", "Electrons between the atoms, as in an electride, count as an atom's unless the density has a maximum there.", "The values leave out spin–orbit coupling."], "values": {"mean_charges_e": {"Sc": 1.75, "Mg": 1.65, "Au": -0.56}, "mean_basin_volumes_Å3": {"Sc": 10.2, "Mg": 5.7, "Au": 21.1}}, "structure": {"cell": {"a": 4.143, "c": 16.363}, "sites": [["Sc", "1a", 0, 0, 0], ["Mg", "1b", 0, 0, 0.5], ["Mg", "2g", 0, 0, 0.2535], ["Au", "1c", 0.5, 0.5, 0], ["Au", "1d", 0.5, 0.5, 0.5], ["Au", "2h", 0.5, 0.5, 0.2513], ["Au", "4i", 0, 0.5, 0.1262], ["Au", "4i", 0, 0.5, 0.3763]], "relaxed_in": "r²SCAN", "starting_structure": "a calculated one from the Alexandria database"}, "ground_state": {"method": "r²SCAN", "program": "our DFT code", "energy_above_hull_meV_per_atom": 57, "magnetic_order": "none"}, "run_times": {"this_property": ["Our DFT code, r²SCAN single point with Bader charges (16 atoms, 768 k-points): 52 s on 16 vCPUs (Intel Xeon)."]}}